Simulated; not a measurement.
{"formula": "SrHg2Sn2", "space_group": "C2/m", "property": "Seebeck coefficient against doping and temperature", "of": {"carriers": "electrons"}, "method": {"name": "Boltzmann equation at a constant relaxation time, on r²SCAN's bands with spin–orbit coupling", "program": "The DFT code and BoltzTraP2 26.3.1", "known_error": "In our tests on six undoped semimetals at 300 K, it had the wrong sign in four, and missed the measured coefficients by 9 to 177 μV/K. In later tests with the DFT code on ScAs and WSi₂, whose bands overlap by over 1 eV, it had the right signs, and missed their small coefficients by up to 7 μV/K. Our only test on a doped crystal whose bands overlap by over 0.1 eV in r²SCAN was Cu₃SbSe₄, which is really a semiconductor, and there it missed measured coefficients by up to 340 μV/K. Our checks add no k-points between the lines that a note describes, so a value can occasionally be off by several times what they show, above all where many bands cross near an edge, as in a supercell."}, "notes": ["Each mass is that of one parabolic band with as many electrons and the same conductivity or Seebeck coefficient. Those are of the electrons alone, and count the undoped crystal's own among them.", "The values without an axis are for grains of all orientations side by side. In so low a symmetry the axes are the conductivity's principal ones, which are found anew at each doping and temperature.", "While one sign of carrier conducts, the coefficient depends on how the relaxation time changes with energy, and not on its length. The second set of values has scattering in proportion to the density of states, which in doped crystals missed measurements by more, nearly always falling short, and sometimes had the wrong sign. Among undoped semimetals it had the measured sign in CoSi, NbP, NbAs, TaAs and ScAs, but on r²SCAN's bands not in Fe₂VAl.", "Doping only moves the Fermi level in the static crystal's bands, which is crude at 10²¹ per cm³. Phonon drag and polarons are left out, and whether the crystal can be so doped or so heated isn't calculated."], "caution": "Some of these results are doubtful; see the notes after them.", "values": {"net_doping_per_cm3": [1e+18, 1e+19, 1e+20, 1e+21], "seebeck_coefficient_microvolt_per_K": {"300 K": [-3, -3, -3, -4], "600 K": [-8, -8, -8, -7], "900 K": [-12, -12, -12, -12]}, "seebeck_coefficient_with_scattering_by_density_of_states_microvolt_per_K": {"300 K": [-4, -4, -3, 3], "600 K": [-2, -2, -1, 4], "900 K": [-1, -1, 0, 6]}, "seebeck_coefficient_by_axis_microvolt_per_K": {"best conducting": {"300 K": [0, 1, 1, -11], "600 K": [0, 0, 1, -19], "900 K": [1, 1, 1, -27]}, "second": {"300 K": [-10, -9, -9, 4], "600 K": [-21, -21, -21, 4], "900 K": [-31, -31, -31, 0]}, "third": {"300 K": [0, 0, 0, -1], "600 K": [-3, -3, -2, -3], "900 K": [-3, -3, -3, -4]}}, "conductivity_over_relaxation_time_1e18_per_ohm_m_s": {"300 K": [150, 150, 150, 160], "600 K": [150, 150, 150, 160], "900 K": [150, 150, 150, 160]}, "conductivity_over_relaxation_time_by_axis_1e18_per_ohm_m_s": {"best conducting": {"300 K": [170, 170, 170, 190], "600 K": [170, 170, 170, 190], "900 K": [170, 170, 170, 190]}, "second": {"300 K": [160, 160, 160, 160], "600 K": [160, 160, 160, 160], "900 K": [160, 160, 160, 170]}, "third": {"300 K": [110, 110, 110, 110], "600 K": [110, 110, 110, 110], "900 K": [110, 110, 110, 110]}}, "undoped_seebeck_coefficient_microvolt_per_K": {"300 K": -3, "600 K": -8, "900 K": -12}, "undoped_seebeck_coefficient_with_scattering_by_density_of_states_microvolt_per_K": {"300 K": -4, "600 K": -2, "900 K": -1}, "undoped_seebeck_coefficient_by_axis_microvolt_per_K": {"best conducting": {"300 K": 0, "600 K": 0, "900 K": 1}, "second": {"300 K": -10, "600 K": -21, "900 K": -31}, "third": {"300 K": 0, "600 K": -3, "900 K": -3}}, "undoped_conductivity_over_relaxation_time_1e18_per_ohm_m_s": {"300 K": 150, "600 K": 150, "900 K": 150}, "undoped_conductivity_over_relaxation_time_by_axis_1e18_per_ohm_m_s": {"best conducting": {"300 K": 170, "600 K": 170, "900 K": 170}, "second": {"300 K": 160, "600 K": 160, "900 K": 160}, "third": {"300 K": 110, "600 K": 110, "900 K": 110}}, "undoped_carriers_of_each_sign_per_cm3": {"300 K": 6.8e+20, "600 K": 7.1e+20, "900 K": 7.6e+20}, "fermi_level_above_the_conduction_band_bottom_eV": {"300 K": [0.48, 0.48, 0.5, 0.62], "600 K": [0.48, 0.48, 0.5, 0.62], "900 K": [0.48, 0.48, 0.49, 0.61]}, "conductivity_mass_in_electron_masses": {"300 K": [0.22, 0.22, 0.23, 0.29], "600 K": [0.24, 0.24, 0.24, 0.3], "900 K": [0.26, 0.26, 0.26, 0.32]}, "seebeck_mass_in_electron_masses": {"300 K": [0.63, 0.63, 0.62, 0.68], "600 K": [0.66, 0.66, 0.66, 0.66], "900 K": [0.67, 0.67, 0.67, 0.67]}, "highest_power_factor_over_relaxation_time_1e10_W_per_m_K2_s": {"300 K": null, "600 K": null, "900 K": 2.4}, "doping_at_that_power_factor_per_cm3": {"300 K": null, "600 K": null, "900 K": 1e+21}, "seebeck_coefficient_at_that_power_factor_microvolt_per_K": {"300 K": null, "600 K": null, "900 K": -12}, "overlap_of_these_bands_eV": 0.81}, "structure": {"cell": {"a": 12.843, "b": 4.949, "c": 10.102, "beta": 118.07}, "sites": [["Sr", "4i", 0.1753, 0, 0.2154], ["Hg", "4i", 0.1554, 0, 0.8563], ["Hg", "4i", 0.3909, 0, 0.5923], ["Sn", "4i", 0.1253, 0, 0.5565], ["Sn", "4i", 0.4381, 0, 0.0901]], "relaxed_in": "r²SCAN", "starting_structure": "a calculated one from the Materials Project"}, "ground_state": {"method": "r²SCAN", "program": "dft", "energy_above_hull_meV_per_atom": 0, "magnetic_order": "none"}, "notes_on_the_results": {"notes": ["The undoped crystal's own electrons and holes change the coefficient by 10 μV/K or more up to 10²¹ per cm³ at 300 K, up to 10²¹ at 600 K and up to 10²¹ at 900 K, and the second set's often at heavier doping and lower temperature too. Those values hang on the overlap, and on giving electrons and holes the same relaxation time. r²SCAN can close a real gap.", "The bands have an overlap of 0.81 eV, against an overlap of 0.79 eV without spin–orbit coupling. A narrow gap or an overlap can change much with the method, and these results with it.", "Within 0.3 eV of their bottom, the conduction bands have minima at the zone-boundary point k = (0.5, 0.5, −0.5) (2 valleys) and at a point near k = (0.19, 0.07, 0.24) (4 valleys, 0.28 eV higher). Here k is in the reciprocal axes of the conventional cell. Valleys with a barrier of under 15 meV between them count as one. Where two bands cross, the interpolation can make the crossing look like a valley.", "The sums count the calculated bands' states within 1.2 eV of the band edges, with BoltzTraP2's limit on the Fermi function's argument (fd._FD_XMAX) set to 60. For the second set, our script finds the mean squared velocity at each energy in bins of 0.005 meV, on up to eight randomly shifted k-meshes.", "BoltzTraP2 interpolated the bands from 3,811 k-points that symmetry leaves distinct, and misses further points in and around the overlap by about 4 meV. The crystal's lattice planes lie up to 8.9 Å apart, so each k-point near a band edge was put on a line of 12 across the zone, at right angles to those planes. As a check, the sums were repeated with lines of half as many, and with a Fourier series that is smoother from one line to the next, and on a coarser mesh of the interpolated bands, each time with other random shifts. That changes the given tables of Seebeck coefficients and conductivities by 2% or less, with a coefficient's size taken as at least 86 μV/K and at most 500. Any that it changes by over 5%, or doesn't give, is null, as is an axis's coefficient wherever its conductivity is. So is any mass or power factor that rests on one, or itself changes by over 10%, or whose best doping isn't settled.", "If the real crystal has a gap, even HSE06 may leave it too narrow or closed, since the structure was relaxed without one, which can move the bonds that set it.", "The undoped values hang on the overlap, and the coefficient above all on the assumption that electrons and holes have the same relaxation time.", "The highest power factor is sought among the dopings of 10¹⁷ to 10²¹ per cm³ that give the coefficient the carriers' own sign, and leave the Fermi level within 0.5 eV of the overlap. At 900 K it is still rising at one of those limits. At 900 K its coefficient is under 100 μV/K in size, so the carriers' own conduction of heat would leave a poor thermoelectric.", "The remaining notes are on the crystal's structure and ground state.", "Learned potentials relaxed some other structures of this formula and put them higher, and DFT didn't calculate them, so one may still be lower."]}, "run_times": {"this_property": ["r²SCAN+SOC single point with band energies, 7 runs (10 atoms, 200 k-points): from 26 s (bands at 43 k-points) to 2.0 min (bands at 131 k-points) on 16 vCPUs, summing to 7.4 min.", "r²SCAN+SOC single point with band energies, 13 runs (10 atoms, 200 k-points): from 94 s to 11 min (both of those: bands at 230 k-points) on 16 vCPUs (Intel Xeon), summing to 58 min.", "BoltzTraP2, band interpolation and Boltzmann transport, 3 runs (10 atoms, 11 bands): from 2.5 min (2,683 irreducible k-points) to 4.3 min (3,811 irreducible k-points) on 16 vCPUs (AMD EPYC), summing to 11 min.", "BoltzTraP2, band interpolation and Boltzmann transport (10 atoms, 11 bands, 3,811 irreducible k-points): 1.8 min on 4 vCPUs (AMD EPYC).", "BoltzTraP2, band interpolation and search for valleys (10 atoms, 11 bands, 828 irreducible k-points): 20 s on 4 vCPUs (Intel Xeon).", "Together these used 20 vCPU-hours."]}}